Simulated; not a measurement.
{"formula": "LiCaPaS4", "space_group": "Imma", "property": "electric field gradients and quadrupole couplings", "method": {"name": "r²SCAN+rVV10", "program": "dft", "known_error": "In our tests on 74 crystals, 83 quadrupole couplings of various elements lay typically 10% from the measured ones, and within 25% four times in five, though small ones can be far off."}, "notes": ["The gradients are for atoms at rest. Vzz is the tensor's principal value of largest size. A coupling is the size of eQVzz/h, for the isotope's tabulated quadrupole moment Q (Stone, IAEA, INDC(NDS)-0833, 2021). A site's number counts its element's sites in the structure's order. The gradients are calculated with harder PAW data than usual, which can change the gradients at elements other than Pa by about a tenth.", "Spin–orbit coupling is left out, which can move the gradients at and beside Pa. In our tests it moved some heavy elements' by next to nothing, and Bi's in Bi₂Se₃ by over half.", "The remaining notes are on the crystal's structure and ground state.", "Few compounds of Pa have been made, so a missing competing phase is likelier than usual.", "The gap in r²SCAN+rVV10 is typically 20 to 30% too narrow, by our tests.", "With spin–orbit coupling a gap in r²SCAN+rVV10 is usually too narrow, so it needn't be nearer the real one than the gap without."], "caution": "Some of these results are doubtful; see the notes after them.", "values": {"sites": {"Li": {"Vzz_1e21_V_per_m2": -0.048, "asymmetry": 0.7, "isotope": "7Li", "quadrupole_coupling_size_MHz": 0.047, "highest_NQR_line_MHz": 0.025}, "Ca": {"Vzz_1e21_V_per_m2": 1.22, "asymmetry": 0.09, "isotope": "43Ca", "quadrupole_coupling_size_MHz": 1.21, "highest_NQR_line_MHz": 0.258}, "Pa": {"Vzz_1e21_V_per_m2": 22.2, "asymmetry": 0.54, "Vzz_axis": "along a"}, "S1": {"Vzz_1e21_V_per_m2": -0.65, "asymmetry": 0.22, "isotope": "33S", "quadrupole_coupling_size_MHz": 1.09, "highest_NQR_line_MHz": 0.55}, "S2": {"Vzz_1e21_V_per_m2": -1.29, "asymmetry": 0.83, "isotope": "33S", "quadrupole_coupling_size_MHz": 2.17, "highest_NQR_line_MHz": 1.2}}}, "structure": {"cell": {"a": 7.812, "b": 8.121, "c": 11.122}, "sites": [["Li", "4e", 0, 0.25, 0.6457], ["Ca", "4c", 0.25, 0.25, 0.25], ["Pa", "4a", 0, 0, 0], ["S", "8h", 0, 0.006, 0.2317], ["S", "8i", 0.2275, 0.25, 0.9969]], "relaxed_in": "r²SCAN+rVV10", "starting_structure": "a calculated one from the Alexandria database"}, "ground_state": {"method": "r²SCAN+rVV10", "program": "dft", "energy_above_hull_meV_per_atom": 46, "magnetic_order": "none"}, "notes_on_the_results": {"notes": ["Where the asymmetry is near 1, Vzz's sign and axis say little."]}, "run_times": {"this_property": ["r²SCAN+rVV10 single point with electric field gradients (14 atoms, 5×5×5 k-mesh, 800 eV cutoff): 98 s on 16 vCPUs (Intel Xeon)."]}}